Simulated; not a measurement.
{"formula": "Ti8AlC4", "space_group": "I4/m", "property": "phonon spectrum", "method": {"name": "harmonic phonons by finite displacements in r²SCAN", "program": "The DFT code for the forces and phonopy 4.13 for the interpolation, with our own scripts for the force constants and sums", "known_error": "In our tests on crystals that r²SCAN makes metals without moments, the entropy at 298 K was typically 2% from the measured one and at worst 13% too low (13 crystals), the highest optical frequency at Γ, without any longitudinal shift, typically 4% and at worst 14% (14), and the zone's boundary wasn't tested."}, "notes": ["The force constants are from frozen waves at 8 distinct wavevectors, on a superlattice that is at least 17 Å across.", "The electrons are smeared by 0.15 eV, which weakens any anomaly that comes from the Fermi surface.", "The sums over the modes are given whether or not the crystal survives to each temperature, and leave out anharmonicity, thermal expansion and the electrons' part.", "The k-points can move a metal's low modes far: in our tests a denser mesh raised one by half in one metal, and made a large imaginary one real in another.", "An instability that the Fermi surface causes between the calculated wavevectors could be missed, as could a weak one to a uniform strain.", "The Debye temperature is that of a Debye spectrum with the same mean frequency, and can lie far from the usual one, which rests on the sound waves.", "The dispersion's lines are in the reciprocal axes of the conventional cell, and run from Γ up to the wave that doubles the primitive cell. A point with * is interpolated, which is least sure for the lowest branches, and can make a real mode imaginary.", "Wavevectors q are in the reciprocal axes of the conventional cell. After ≡ comes the shortest equivalent one."], "values": {"has_imaginary_modes": false, "highest_frequency_cm-1": 680, "optical_frequencies_at_gamma_cm-1": [118, 136, 136, 167, 207, 213, 223, 223, 225, 233, 239, 239, 251, 251, 264, 266, 266, 281, 287, 289, 326, 359, 359, 372, 548, 549, 552, 552, 632, 654, 654, 657, 657, 664, 666, 680], "frequencies_at_zone_boundary_cm-1": {"q = (1/2, 1/2, 0)": [61, 82, 102, 114, 130, 148, 160, 192, 206, 206, 222, 224, 228, 231, 231, 253, 253, 261, 264, 277, 280, 286, 294, 333, 346, 355, 377, 543, 546, 554, 563, 635, 648, 654, 656, 657, 670, 672, 672], "q = (0, 0, 1) ≡ (1, 0, 0)": [121, 127, 128, 128, 148, 148, 166, 174, 181, 181, 193, 197, 205, 248, 248, 249, 262, 264, 272, 272, 273, 288, 288, 320, 355, 355, 384, 545, 545, 549, 568, 639, 649, 649, 655, 658, 671, 671, 675], "q = (1/2, 0, 1/2)": [175, 181, 183, 190, 199, 218, 219, 226, 230, 233, 238, 242, 246, 250, 251, 258, 268, 269, 273, 275, 296, 300, 304, 335, 340, 347, 348, 558, 559, 562, 564, 643, 647, 647, 652, 661, 666, 667, 668]}, "dispersion_cm-1": {"(ζ, 0, 0)": {"ζ = 0": [0, 0, 0, 118, 136, 136, 167, 207, 213, 223, 223, 225, 233, 239, 239, 251, 251, 264, 266, 266, 281, 287, 289, 326, 359, 359, 372, 548, 549, 552, 552, 632, 654, 654, 657, 657, 664, 666, 680], "ζ = 1/2*": [68, 77, 99, 111, 139, 145, 156, 195, 203, 211, 211, 215, 226, 243, 243, 247, 253, 261, 267, 271, 281, 288, 290, 328, 351, 356, 378, 545, 546, 552, 562, 635, 651, 654, 654, 656, 667, 672, 675], "ζ = 1": [121, 127, 128, 128, 148, 148, 166, 174, 181, 181, 193, 197, 205, 248, 248, 249, 262, 264, 272, 272, 273, 288, 288, 320, 355, 355, 384, 545, 545, 549, 568, 639, 649, 649, 655, 658, 671, 671, 675]}, "(ζ, ζ, 0)": {"ζ = 0": [0, 0, 0, 118, 136, 136, 167, 207, 213, 223, 223, 225, 233, 239, 239, 251, 251, 264, 266, 266, 281, 287, 289, 326, 359, 359, 372, 548, 549, 552, 552, 632, 654, 654, 657, 657, 664, 666, 680], "ζ = 1/4*": [28, 55, 86, 112, 130, 147, 150, 204, 210, 219, 223, 226, 229, 236, 238, 245, 255, 261, 265, 272, 282, 286, 291, 329, 353, 356, 375, 545, 547, 553, 559, 633, 652, 654, 655, 657, 666, 670, 677], "ζ = 1/2": [61, 82, 102, 114, 130, 148, 160, 192, 206, 206, 222, 224, 228, 231, 231, 253, 253, 261, 264, 277, 280, 286, 294, 333, 346, 355, 377, 543, 546, 554, 563, 635, 648, 654, 656, 657, 670, 672, 672]}, "(0, 0, ζ)": {"ζ = 0": [0, 0, 0, 118, 136, 136, 167, 207, 213, 223, 223, 225, 233, 239, 239, 251, 251, 264, 266, 266, 281, 287, 289, 326, 359, 359, 372, 548, 549, 552, 552, 632, 654, 654, 657, 657, 664, 666, 680], "ζ = 1/2*": [177, 184, 184, 190, 190, 217, 220, 220, 233, 233, 244, 244, 245, 248, 254, 261, 261, 263, 271, 278, 298, 298, 308, 339, 339, 346, 349, 556, 561, 562, 562, 643, 647, 647, 653, 663, 666, 666, 667], "ζ = 1": [121, 127, 128, 128, 148, 148, 166, 174, 181, 181, 193, 197, 205, 248, 248, 249, 262, 264, 272, 272, 273, 288, 288, 320, 355, 355, 384, 545, 545, 549, 568, 639, 649, 649, 655, 658, 671, 671, 675]}}, "density_of_states": {"bin_width_cm-1": 40, "percent_of_modes": [0, 1, 2, 5, 9, 15, 20, 7, 8, 2, 0, 0, 0, 6, 4, 1, 19, 0]}, "mean_frequency_cm-1": 360, "mean_frequency_by_element_cm-1": {"Ti": 264, "Al": 212, "C": 588}, "debye_temperature_of_the_mean_frequency_K": 690, "widest_gap_cm-1": 159, "branch_groups": [{"branches": 27, "range_cm-1": [0, 384], "kinetic_energy_percent": {"Ti": 85, "Al": 11}}, {"branches": 4, "range_cm-1": [543, 568], "kinetic_energy_percent": {"C": 88, "Ti": 11}}, {"branches": 8, "range_cm-1": [632, 680], "kinetic_energy_percent": {"C": 92}}], "zero_point_energy_meV_per_atom": 66.9, "vibrational_free_energy_meV_per_atom": {"50 K": 67, "100 K": 66, "200 K": 59, "298 K": 44, "600 K": -38, "1000 K": -202}, "vibrational_entropy_J_per_K_mol_atoms": {"50 K": 0.5, "100 K": 3.3, "200 K": 11.1, "298 K": 18.0, "600 K": 33.0, "1000 K": 45.1}, "isochoric_heat_capacity_J_per_K_mol_atoms": {"50 K": 1.6, "100 K": 7.3, "200 K": 15.2, "298 K": 19.1, "600 K": 23.1, "1000 K": 24.3}, "isochoric_specific_heat_at_298_K_J_per_g_K": 0.543, "mean_on_site_force_constant_N_per_m": {"Ti": 226, "Al": 74, "C": 256}, "rms_displacement_along_one_axis_at_298_K_Å": {"Ti": 0.062, "Al": 0.088, "C": 0.066}, "rms_displacement_along_one_axis_at_0_K_Å": {"Ti": 0.039, "Al": 0.056, "C": 0.052}, "rms_displacement_by_axis_at_298_K_Å": {"Ti": {"c": 0.059, "perpendicular to c": 0.064}, "Al": {"c": 0.084, "perpendicular to c": 0.089}, "C": {"c": 0.061, "perpendicular to c": 0.068}}}, "structure": {"cell": {"a": 10.59, "c": 3.114}, "sites": [["Ti", "8h", 0.0417, 0.3416, 0], ["Ti", "8h", 0.3113, 0.3517, 0], ["Al", "2a", 0, 0, 0], ["C", "8h", 0.1548, 0.6764, 0]], "relaxed_in": "r²SCAN", "starting_structure": "a calculated one from the Alexandria database"}, "ground_state": {"method": "r²SCAN", "program": "dft", "energy_above_hull_meV_per_atom": 34, "magnetic_order": "none"}, "notes_on_the_results": {"notes": ["The zone's boundary is listed only where a wave doubles the cell. The softest mode there has 92% of its kinetic energy on Ti, and moves the atoms mostly perpendicular to c. Ti moves furthest."]}, "run_times": {"this_property": ["r²SCAN single point, 102 runs: from 12 s (13 atoms, 648 k-points) to 9.7 min (78 atoms, 108 k-points) on 16 vCPUs, summing to 4.2 h.", "phonopy, phonon spectrum and thermal properties from given force constants (13 atoms): 2 s on 4 vCPUs (AMD EPYC).", "phonopy, phonon density of states from given force constants (13 atoms): 2 s on 4 vCPUs (AMD EPYC).", "phonopy, phonon dispersion from given force constants (13 atoms): 1 s on 4 vCPUs (AMD EPYC).", "Together these used 67 vCPU-hours."]}}